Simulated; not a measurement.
{"formula": "SrTiAsO", "space_group": "P6_3mc", "property": "electric field gradients and quadrupole couplings", "method": {"name": "r²SCAN", "program": "dft", "known_error": "In our tests on 74 crystals, none a known magnet or with a U, 83 quadrupole couplings lay typically 10% from the measured ones, but small ones can be far off, and in four salts with nearly degenerate d orbitals Fe's Mössbauer splittings were mostly 1.6 to 3 times too large."}, "notes": ["The gradients are for atoms at rest. Vzz is the tensor's principal value of largest size. A coupling is the size of eQVzz/h, for the isotope's tabulated quadrupole moment Q (Stone, IAEA, INDC(NDS)-0833, 2021).", "The gradients are those of the magnetic state, whose order, uneven filling of the orbitals or slight distortion can give a site a gradient or an asymmetry that the structure's symmetry forbids. Where it makes a site's atoms differ, the largest is given. An NQR line leaves out the hyperfine field of that order, which would split it.", "The remaining notes are on the crystal's structure and ground state.", "r²SCAN can give a metal moments that are too large, or that the real one lacks, and can choose the wrong order."], "caution": "Some of these results are doubtful; see the notes after them.", "values": {"sites": {"Sr": {"Vzz_1e21_V_per_m2": 2.86, "asymmetry": 0.02, "isotope": "87Sr", "quadrupole_coupling_size_MHz": 21.1, "highest_NQR_line_MHz": 3.51}, "Ti": {"Vzz_1e21_V_per_m2": -2.93, "asymmetry": 0.24, "isotope": "49Ti", "quadrupole_coupling_size_MHz": 17.5, "highest_NQR_line_MHz": 3.73}, "As": {"Vzz_1e21_V_per_m2": 3.73, "asymmetry": 0.21, "Vzz_axis": "along c", "isotope": "75As", "quadrupole_coupling_size_MHz": 28.1, "highest_NQR_line_MHz": 14.1}, "O": {"Vzz_1e21_V_per_m2": -1.93, "asymmetry": 0.08, "isotope": "17O", "quadrupole_coupling_size_MHz": 1.19, "highest_NQR_line_MHz": 0.358}}}, "structure": {"cell": {"a": 4.147, "c": 11.544}, "sites": [["Sr", "2b", "1/3", "2/3", 0], ["Ti", "2a", 0, 0, 0.2307], ["As", "2b", "1/3", "2/3", 0.3079], ["O", "2a", 0, 0, 0.0751]], "relaxed_in": "r²SCAN", "starting_structure": "a calculated one from the Alexandria database"}, "ground_state": {"method": "r²SCAN", "program": "dft", "energy_above_hull_meV_per_atom": 110, "magnetic_order": "ferromagnetic", "kind_of_order_is_decided_in_this_method": false}, "notes_on_the_results": {"notes": ["By Löwdin's projections, As's p orbital along the axis of Vzz holds 1.38 electrons, and the two across it 1.38 each on average. These counts move charge from anions to cations, so they compare only between sites with like neighbours, and to about 0.03 electron. In our tests an imbalance of under 0.2 electron followed the gradient poorly.", "At Sr, Ti and O, a coarser mesh of k-points may change the gradient by up to a quarter, or by 0.04 × 10²¹ V/m² where it is small.", "The remaining notes are on the crystal's structure and ground state.", "The magnetic order is undecided, since the lowest states are too close to rank with confidence.", "A distortion to a lower symmetry shifts atoms by up to 0.01 Å, which is averaged out in the structure that is given.", "The ground state's bands, in r²SCAN, touch or overlap only slightly, and that functional can close a real gap."]}, "run_times": {"this_property": ["r²SCAN single point with electric field gradients, 2 runs (32 atoms, spin-polarised): 2.8 min (162 k-points) and 4.1 min (84 k-points) on 16 vCPUs.", "r²SCAN single point (32 atoms, 144 k-points, spin-polarised): 6.0 min on 16 vCPUs (Intel Xeon).", "Together these used 3.4 vCPU-hours."]}}